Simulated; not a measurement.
{"step": "Ta(cyclo[CCHCHCHCH])(CO)4* → Ta(CO)4* + cyclo[CCHCHCHCH]*", "face": "TaSi₂(10-12)", "about": "Part of a network of reactions for the thermal atomic layer deposition of TaSi2 on itself. The slab was cut from the crystal at rev-vdW-DF2's lattice (a = 4.800, c = 6.586 Å), and is 7.6 Å thick, with its lowest 52% of atoms held and Si outermost. In rev-vdW-DF2 it had the lowest surface energy of 24 endings of 6 low-index faces that aren't polar, each in its smallest cell, at chemical potentials midway between those of the film's equilibria with its two neighbouring solids. In rev-vdW-DF2's tests of this slab with Cl, CO and an adatom, a finer k-mesh than the energies' moved an energy of adsorption by up to 0.009 eV (0.6%), a wider cell (where the site was the same) by 0.01 eV (0.7%), and more held layers by 0.06 eV (3.8%), where the percentages are of those energies' mean size.", "method": "Plane-wave PAW DFT in our DFT code. rev-vdW-DF2 made the structures and vibrations, from starts that learned potentials proposed, and r²SCAN+rVV10, optB88-vdW and RPBE are single points on those structures. optB88-vdW is close kin to rev-vdW-DF2, so their agreement shows little, and RPBE has no dispersion, so it binds large fragments too weakly. A star marks what is adsorbed. Each fragment is alone in its cell on a clean face, where a film that grows is crowded and rough. Energies are electronic, with no zero-point energy unless they say so. The slab is Ta36Si80, with its lowest 60 atoms held, in a cell of 2.04 nm² by 25 Å, with a dipole correction. Its k-mesh is 2×2 shifted for structures and 2×2 shifted for energies, which are extrapolated from a Gaussian smearing of 0.2 eV. Each energy had a search for lower electronic states. rev-vdW-DF2's also tested for a magnet, and the other methods have spin only where it found one. Wavenumbers are with the slab held still, so by the reduced mass the stretch of a bond to one of its atoms is too low, by up to about half where that atom is much the lighter. Reactants and products are each at their lowest found, and apart, from runs that aren't among those timed here. Atoms count as bonded within 1.22 times the sum of their covalent radii plus 0.1 Å, and hollows of different stacking aren't told apart.", "search": "The learned potential PET-MAD began 32 scans, and refined the lowest, which it also tried at 24 other places. Another learned potential climbed from 32 copies of the lowest tops. A second search began from a low pose of Ta(cyclo[CCHCHCHCH])(CO)4* that DFT had relaxed. DFT tried 3 of the lowest paths, and a lower one may exist. Moves between sites and conformers are taken to be faster than the step. One calculator jumped between all these structures, which is the likely cause of any warning on its trajectory's energy.", "known_errors": ["Against 15 barriers of small molecules on Ru, Rh, Ir and NiAl, derived from measurements (three are those of functionals that match molecular beams, one of them RPBE), the mean absolute error was 0.41 eV (46% of the mean size) in rev-vdW-DF2, 0.50 (55%) in r²SCAN+rVV10, 0.35 (39%) in optB88-vdW and 0.16 (18%) in RPBE. On average rev-vdW-DF2 put the 7 from the gas 0.56 eV (77%) too low, the 5 splittings on the surface 0.29 eV (31%) too low and the 3 recombinations 0.28 eV (22%) too high. In rev-vdW-DF2, 29 differences between them of over 0.2 eV (0.87 on average) were 58% off, and 86% had the right sign. So rev-vdW-DF2 missed our pass mark (0.2 eV and 25%, with differences under 50% off and 85% right in sign). RPBE met it. Trends between faces are barely tested. No measured case had a halogen, a precursor or a large ligand, or was on Mo or a silicide.", "In all 26 whole reactions that were checked against tabulated enthalpies (of metal halides, carbonyls and RuO₄), all four methods put the way from the gaseous precursor to the film too far uphill, by a mean 1.6 to 1.9 eV a molecule (47% to 57% of the mean size). Their spread doesn't show this error, and how it's shared among the steps is unknown.", "A random 162 steps were searched again on PET-MAD alone, about three times as hard and from another seed. In rev-vdW-DF2 its top was over 0.1 eV lower (about 14% of a typical barrier) in 24, and that much higher in 11. Only 10 of the lower ones were converged saddles that lead to the products, and those were at most 0.5 eV lower.", "As a test of the program alone, VASP made r²SCAN+rVV10 single points on the same structures for 1099 steps of smaller fragments without spin. Its barriers differed from our DFT code's by a mean 0.004 eV (0.6% of their mean size), and by at most 0.03."], "outcome": "The top is a saddle that was converged on DFT's forces, with a negative curvature along its mode. DFT relaxations from its two sides gave the structures before and after it. Those could stop at 0.05 eV/Å, so either may be a shelf and no true minimum.", "top_above_the_reactants_eV": {"rev-vdW-DF2": 0.98, "r²SCAN+rVV10": 1.06, "optB88-vdW": 1.0, "RPBE": 0.3, "range": "0.76 eV, 91% of their mean size (0.08 eV without RPBE)"}, "reaction_energy_eV": {"rev-vdW-DF2": -0.34, "r²SCAN+rVV10": -0.3, "optB88-vdW": -0.28, "RPBE": -0.81, "range": "0.53 eV, 123% of their mean size (0.06 eV without RPBE)", "signs": "agree"}, "rates": {"about": "By transition-state theory, at kT/h over the highest in free energy of the top and the two sides, with no tunnelling, diffusion or count of equivalent paths. Where two fragments meet, a constant is per site, and is to be multiplied by both coverages. The adsorbate's atoms vibrate harmonically on a rigid slab, with imaginary modes and those under 50 cm⁻¹ raised to that, which understates the entropy of what is loosely bound.", "°C": [200, 300, 400], "forward": {"rev-vdW-DF2_zero_point_change_to_the_top_eV": -0.08, "rev-vdW-DF2_prefactor_over_the_top_at_300_°C_per_s": "2.1e+15", "log10_rate_constant_per_s": {"rev-vdW-DF2": [5.6, 7.5, 8.7], "r²SCAN+rVV10": [4.7, 6.7, 8.1], "optB88-vdW": [5.4, 7.3, 8.6], "RPBE": [12.8, 13.1, 13.1], "range": [8.1, 6.4, 5.0], "range_without_RPBE": [0.9, 0.8, 0.6]}}, "backward": {"rev-vdW-DF2_zero_point_change_to_the_top_eV": -0.03, "rev-vdW-DF2_prefactor_over_the_top_at_300_°C_per_s": "2.7e+13", "log10_rate_constant_per_s": {"rev-vdW-DF2": [-0.3, 2.1, 3.8], "r²SCAN+rVV10": [-0.8, 1.8, 3.5], "optB88-vdW": [0.2, 2.6, 4.2], "RPBE": [1.9, 3.6, 4.7], "range": [2.7, 1.8, 1.2], "range_without_RPBE": [1.0, 0.8, 0.7]}}}, "in_rev-vdW-DF2": {"apart": {"Ta(cyclo[CCHCHCHCH])(CO)4*": "Ta to 1 Si and 2 Ta; C to 1 Si; C to 2 Si and 1 Ta; O to 1 Si; C to 1 Si and 1 Ta; O to 2 Ta", "Ta(CO)4*": "Ta to 5 Si and 2 Ta; C to 1 Si and 2 Ta; O to 2 Ta", "cyclo[CCHCHCHCH]*": "C to 1 Si and 1 Ta; C to 1 Si; C to 1 Ta"}, "along_the_path": {"before": {"eV_against_the_top_on_the_structures_mesh": -0.34, "parting_Ta1–C2_Å": 2.5, "bonded": "Ta to 2 Si and 2 Ta; C to 1 Si and 1 Ta; C to 1 Si; C to 2 Si and 1 Ta; O to 1 Si"}, "top": {"eV_against_the_top_on_the_structures_mesh": 0.0, "parting_Ta1–C2_Å": 3.24, "bonded": "Ta to 3 Si and 2 Ta; C to 1 Si and 1 Ta (×2); C to 1 Si; O to 1 Si"}, "after": {"eV_against_the_top_on_the_structures_mesh": -0.15, "parting_Ta1–C2_Å": 3.74, "bonded": "Ta to 3 Si and 2 Ta; C to 1 Si and 1 Ta; C to 1 Si; C to 2 Si and 1 Ta; O to 1 Si"}}, "at_the_top": {"bonds_to_the_slab_Å": {"Ta1–Si(s)": [2.8, 2.98, 3.22], "Ta1–Ta(s)": [2.97, 3.06], "C2–Si(s)": [1.97], "C2–Ta(s)": [2.32], "C3–Si(s)": [2.08], "C15–Ta(s)": [2.24], "C15–Si(s)": [2.35], "O16–Si(s)": [1.76]}, "own_bonds_Å": {"C2–C3": 1.5, "C3–C5": 1.42, "C5–C7": 1.4, "C2–C9": 1.43, "C7–C9": 1.4, "Ta1–C11": 2.08, "C11–O12": 1.16, "Ta1–C13": 2.16, "C13–O14": 1.15, "Ta1–C15": 2.07, "C15–O16": 1.32, "Ta1–C17": 2.07, "C17–O18": 1.16}, "bader_charge_e": -1.87, "bader_charges_e": {"Ta1": 1.51, "C2": -0.78, "C3": -0.36, "C5": -0.03, "C7": -0.03, "C9": -0.05, "C11": 0.74, "O12": -1.1, "C13": 0.83, "O14": -1.09, "C15": -0.06, "O16": -1.31, "C17": 0.8, "O18": -1.1}, "work_function_eV": {"clean": 4.95, "with_it": 4.96}, "d_band_centre_of_the_bonded_atoms_when_clean_eV": 0.62, "largest_move_of_a_slab_atom_Å": 0.25, "wavenumbers_cm-1": "57i 33 42 50 57 68 72 83 88 93 110 126 143 185 221 307 330 342 348 377 384 398 404 413 434 448 466 495 565 568 588 736 771 807 816 836 901 948 1033 1056 1095 1153 1219 1255 1298 1410 1432 1919 1961 1989 3046 3087 3119 3136", "structure_Å": "Ta1 0.00 0.00 1.47; C2 2.24 -2.33 1.26; C3 2.02 -3.68 1.88; H4 1.11 -4.27 1.73; C5 2.83 -3.77 3.04; H6 2.84 -4.61 3.74; C7 3.59 -2.60 3.15; H8 4.32 -2.38 3.92; C9 3.27 -1.75 2.07; H10 3.76 -0.81 1.86; C11 -1.71 0.77 2.39; O12 -2.60 1.31 2.90; C13 -0.11 -1.53 2.99; O14 -0.18 -2.26 3.87; C15 0.21 1.97 0.86; O16 0.48 3.21 1.19; C17 1.12 0.91 2.96; O18 1.72 1.49 3.76; Ta(s) -0.08 1.21 -1.24; Ta(s) 1.31 -1.64 -0.75; Si(s) -2.36 0.12 -0.34; Si(s) 2.31 0.71 0.06; Si(s) -1.04 -2.67 0.02; Si(s) 2.82 -3.69 -0.04; Si(s) 0.80 3.84 -0.43"}}, "notes": ["Whatever has over nine atoms other than H is in a wider cell than the rest. Each energy is taken against its own cell's clean slab."], "doubts": ["Some of these results are doubtful; see the notes after them."], "notes_on_the_results": {"doubts": ["Ta(cyclo[CCHCHCHCH])(CO)4* moves an atom of the slab by 0.98 Å, so it doesn't simply lie on the face as that was cut.", "Ta(CO)4* moves an atom of the slab by 1.29 Å, so it doesn't simply lie on the face as that was cut."]}, "run_times": ["a search for a fragment's poses with the learned potential PET-MAD (134 atoms): 2,298 s on 16 vCPUs (Intel Xeon).", "a search for a step's saddles with the learned potential PET-MAD, 2 runs (134 atoms): 1,517 to 2,176 s each on 16 vCPUs (AMD EPYC, Intel Xeon).", "rev-vdW-DF2 search for a saddle and its ends in our DFT code, with the learned potential PET-MAD choosing the steps, 3 runs (134 atoms): 1,247 to 3,879 s each on 16 vCPUs (AMD EPYC, Intel Xeon).", "rev-vdW-DF2 relaxation of a slab in our DFT code (116 atoms): 125 s on 16 vCPUs (AMD EPYC).", "rev-vdW-DF2 single point on a slab in our DFT code, with a search for lower electronic states, 3 runs (116 to 134 atoms): 76 to 375 s each on 16 vCPUs (AMD EPYC).", "r²SCAN+rVV10 single point on a slab in our DFT code, with a search for lower electronic states, 2 runs (116 to 134 atoms): 193 to 307 s each on 16 vCPUs (AMD EPYC).", "optB88-vdW single point on a slab in our DFT code, with a search for lower electronic states, 2 runs (116 to 134 atoms): 67 to 121 s each on 16 vCPUs (AMD EPYC).", "RPBE single point on a slab in our DFT code, with a search for lower electronic states, 2 runs (116 to 134 atoms): 55 to 66 s each on 16 vCPUs (AMD EPYC).", "searches for saddles and their ends with a learned potential, and not DFT (134 atoms): 20 s on one shared H100.", "rev-vdW-DF2 force constants of an adsorbate by finite differences in our DFT code, 3 runs (134 atoms): 1,384 to 3,106 s each on 16 vCPUs (AMD EPYC, Intel Xeon)."]}